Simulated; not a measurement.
{"formula": "Ti3Zn2In2", "space_group": "Cmmm", "property": "electric field gradients and quadrupole couplings", "method": {"name": "r²SCAN", "program": "dft", "known_error": "In our tests on 74 crystals, none a known magnet or with a U, 83 quadrupole couplings lay typically 10% from the measured ones, but small ones can be far off, and in four salts with nearly degenerate d orbitals Fe's Mössbauer splittings were mostly 1.6 to 3 times too large."}, "notes": ["The gradients are for atoms at rest. Vzz is the tensor's principal value of largest size. A coupling is the size of eQVzz/h, for the isotope's tabulated quadrupole moment Q (Stone, IAEA, INDC(NDS)-0833, 2021). A site's number counts its element's sites in the structure's order.", "Spin–orbit coupling is left out, which can move the gradients at and beside In. In our tests it moved some heavy elements' by next to nothing, and Bi's in Bi₂Se₃ by over half.", "The gradients are those of the magnetic state, whose order, uneven filling of the orbitals or slight distortion can give a site a gradient or an asymmetry that the structure's symmetry forbids. Where it makes a site's atoms differ, the largest is given. An NQR line leaves out the hyperfine field of that order, which would split it.", "The remaining notes are on the crystal's structure and ground state.", "r²SCAN can give a metal moments that are too large, or that the real one lacks, and can choose the wrong order."], "caution": "Some of these results are doubtful; see the notes after them.", "structure": {"cell": {"a": 4.255, "b": 19.197, "c": 2.972}, "sites": [["Ti", "2a", 0, 0, 0], ["Ti", "4i", 0, 0.1584, 0], ["Zn", "4j", 0, 0.2815, 0.5], ["In", "4j", 0, 0.4209, 0.5]], "relaxed_in": "r²SCAN", "starting_structure": "a calculated one from the Alexandria database"}, "values": {"sites": {"Ti1": {"Vzz_1e21_V_per_m2": -1.19, "asymmetry": 0.58, "isotope": "49Ti", "quadrupole_coupling_size_MHz": 7.14, "highest_NQR_line_MHz": 1.47}, "Ti2": {"Vzz_1e21_V_per_m2": -4.57, "asymmetry": 0.16, "isotope": "49Ti", "quadrupole_coupling_size_MHz": 27.3, "highest_NQR_line_MHz": 5.83}, "Zn": {"Vzz_1e21_V_per_m2": 3.48, "asymmetry": 0.71, "isotope": "67Zn", "quadrupole_coupling_size_MHz": 10.3, "highest_NQR_line_MHz": 2.85}, "In": {"Vzz_1e21_V_per_m2": -11.6, "asymmetry": 0.39, "Vzz_axis": "along a", "isotope": "115In", "quadrupole_coupling_size_MHz": 217, "highest_NQR_line_MHz": 35.7}}}, "ground_state": {"method": "r²SCAN", "program": "dft", "energy_above_hull_meV_per_atom": 24, "magnetic_order": "antiferromagnetic"}, "notes_on_the_results": {"notes": ["By Löwdin's projections, In's p orbital along the axis of Vzz holds 1.06 electrons, and the two across it 0.85 each on average. These counts move charge from anions to cations, so they compare only between sites with like neighbours, and to about 0.03 electron. In our tests such counts followed large changes of a gradient, but not always those of about 10%.", "At Ti1, Ti2 and Zn, a coarser mesh of k-points may change the gradient by up to a quarter, or by 0.04 × 10²¹ V/m² where it is small."]}, "run_times": {"this_property": ["r²SCAN single point with electric field gradients, 2 runs (14 atoms, spin-polarised): 50 s (360 k-points) and 1.7 min (780 k-points) on 16 vCPUs (AMD EPYC).", "r²SCAN single point (14 atoms, 360 k-points, spin-polarised): 56 s on 16 vCPUs (AMD EPYC).", "Together these used 55 vCPU-minutes."]}}